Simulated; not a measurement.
{"formula": "ScNi5As", "space_group": "P4/mmm", "property": "electric field gradients and quadrupole couplings", "method": {"name": "r²SCAN", "program": "our DFT code", "known_error": "In our tests on 74 crystals, 83 quadrupole couplings of various elements lay typically 10% from the measured ones, and within 25% four times in five, though small ones can be far off."}, "notes": ["The gradients are for atoms at rest. Vzz is the tensor's principal value of largest size. A coupling is the size of eQVzz/h, for the isotope's tabulated quadrupole moment Q (Stone, IAEA, INDC(NDS)-0833, 2021). A site's number counts its element's sites in the structure's order."], "caution": "Some of these results are doubtful; see the notes after them.", "structure": {"cell": {"a": 3.698, "c": 6.509}, "sites": [["Sc", "1a", 0, 0, 0], ["Ni", "1c", 0.5, 0.5, 0], ["Ni", "4i", 0, 0.5, 0.284], ["As", "1d", 0.5, 0.5, 0.5]], "relaxed_in": "r²SCAN", "starting_structure": "a calculated one from the Alexandria database"}, "values": {"sites": {"Sc": {"Vzz_1e21_V_per_m2": 0.24, "asymmetry": 0.0, "isotope": "45Sc", "quadrupole_coupling_size_MHz": 1.27, "highest_NQR_line_MHz": 0.273}, "Ni1": {"Vzz_1e21_V_per_m2": -2.43, "asymmetry": 0.0, "isotope": "61Ni", "quadrupole_coupling_size_MHz": 9.52, "highest_NQR_line_MHz": 4.76}, "Ni2": {"Vzz_1e21_V_per_m2": -1.27, "asymmetry": 0.47, "isotope": "61Ni", "quadrupole_coupling_size_MHz": 4.97, "highest_NQR_line_MHz": 2.58}, "As": {"Vzz_1e21_V_per_m2": 5.69, "asymmetry": 0.0, "Vzz_axis": "along c", "isotope": "75As", "quadrupole_coupling_size_MHz": 42.8, "highest_NQR_line_MHz": 21.4}}}, "ground_state": {"method": "r²SCAN", "program": "our DFT code", "energy_above_hull_meV_per_atom": 135, "magnetic_order": "none"}, "notes_on_the_results": {"notes": ["By Löwdin's projections, As's p orbital along the axis of Vzz holds 1.26 electrons, and the two across it 1.34 each on average. These counts move charge from anions to cations, so they compare only between sites with like neighbours, and to about 0.03 electron. In our tests an imbalance of under 0.2 electron followed the gradient poorly.", "The gradient at Ni1 and Ni2 is less sure than the known error says. In our repeats of gradients over 0.3 × 10²¹ V/m² that passed our other checks, our DFT code's and VASP's sizes differed by over a quarter at 17 of 48 sites of Ni and 12 of 44 of Ir, against 4% of all others.", "At Sc, Ni1 and Ni2, a coarser mesh of k-points may change the gradient by up to a quarter, or by 0.04 × 10²¹ V/m² where it is small."]}, "run_times": {"this_property": ["Our DFT code, r²SCAN single point with electric field gradients (7 atoms, 4,356 k-points): 17 s on 16 vCPUs (Intel Xeon).", "Our DFT code, r²SCAN single point with electric field gradients (7 atoms, 2,016 k-points): 29 s on 4 vCPUs (Intel Xeon).", "Our DFT code, r²SCAN single point (7 atoms, 968 k-points): 32 s on 4 vCPUs (Intel Xeon).", "Together these used 8.6 vCPU-minutes."]}}